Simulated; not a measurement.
{"formula": "CmMnPO", "space_group": "P4/nmm", "property": "relaxed structure and formation energy", "method": {"name": "r²SCAN", "program": "dft", "known_error": "On compounds of Pa to Cm in our tests, with or without rVV10, it missed over 50 measured formation enthalpies by 0.07 to 0.08 eV per atom and 147 volumes by 2.2% on average."}, "notes": ["DFT took every step of the relaxation. No distortion of lower symmetry was looked for, except any that an order of spins or orbitals brings, so the crystal may be unstable against one.", "The values with spin–orbit coupling rest on a further run, with no atom moved and the spins started along c. All the others leave it out. With Pa to Cm we haven't tested the coupling's effect on the formation energy against measurement, and it can differ much between functionals and between programs.", "The hull is built from a list of measured and predicted phases of these elements, in the same method. Most of those were relaxed by a learned potential and then loosely by DFT, which in a few left the potential's cell as it was.", "In our tests the cohesive energies of 22 transition metals missed by 0.4 eV per atom on average, and a compound carries its elements' errors in proportion.", "In our tests the cohesive energies of Th to Cm missed by up to 1 eV per atom.", "The density takes Cm's mass number as 247.", "Our list of phases has no other structure of this formula, so none was compared.", "Nearly all the compounds of Cm from which the hull is built are copies of like elements' compounds, so a missing competing phase is likelier than usual.", "Curium has no stable isotope, so this crystal is radioactive.", "r²SCAN can choose the wrong magnetic order, or give one to a crystal that really has none."], "caution": "Some of these results are doubtful; see the notes after them.", "structure": {"origin_choice": 2, "cell": {"a": 3.956, "c": 8.631}, "sites": [["Cm", "2c", 0.25, 0.25, 0.3617], ["Mn", "2a", 0.75, 0.25, 0], ["P", "2c", 0.25, 0.25, 0.8378], ["O", "2b", 0.75, 0.25, 0.5]], "relaxed_in": "r²SCAN", "before_relaxation": {"source": "a guess, made by putting other elements into another crystal's structure, with its cell estimated from like compounds, by learned potentials and a fit to DFT's volumes", "space_group": "P4/nmm", "origin_choice": 2, "cell": {"a": 3.92, "c": 8.577}, "sites": [["Cm", "2c", 0.25, 0.25, 0.3658], ["Mn", "2a", 0.75, 0.25, 0], ["P", "2c", 0.25, 0.25, 0.8383], ["O", "2b", 0.75, 0.25, 0.5]]}}, "values": {"formation_energy_eV_per_atom": -2.089, "energy_above_hull_meV_per_atom": 0, "cohesive_energy_eV_per_atom": 5.4, "band_gap_eV": 0.71, "gap_is_direct": false, "least_direct_gap_eV": 1.13, "density_g_per_cm3": 8.58, "volume_Å3_per_atom": 16.88, "magnetic_order": "antiferromagnetic", "kind_of_order_is_decided_in_this_method": false, "net_moment_μB_per_formula_unit": 0.0, "formation_energy_with_spin_orbit_eV_per_atom": -2.075, "band_gap_with_spin_orbit_eV": 0.68, "dimensions_of_bonding": 3, "is_polar": false, "nearest_neighbours_Å": {"Cm–O": 2.31, "Mn–P": 2.42}, "neighbours": {"Cm": "4 O at 2.31 Å and 4 P at 3.28 Å", "Mn": "4 P at 2.42 Å and 4 Mn at 2.80 Å [MnP₄ tetrahedron]", "P": "4 Mn at 2.42 Å and 4 Cm at 3.28 Å", "O": "4 Cm at 2.31 Å"}, "shortest_distances_of_other_pairs_Å": {"Cm–Cm": 3.68, "Cm–Mn": 3.7}, "lowest_mixture_of_other_formulas": [{"formula": "Cm2O3", "space_group": "Ia-3", "share_of_atoms": 0.417, "formation_energy_eV_per_atom": -3.499, "structure_is_by_analogy": true}, {"formula": "Mn2P", "space_group": "Pnma", "share_of_atoms": 0.25, "formation_energy_eV_per_atom": -0.553, "structure_is_by_analogy": true}, {"formula": "CmP", "space_group": "Fm-3m", "share_of_atoms": 0.167, "formation_energy_eV_per_atom": -1.671, "structure_is_by_analogy": true}, {"formula": "MnP", "space_group": "Pnma", "share_of_atoms": 0.167, "formation_energy_eV_per_atom": -0.558, "structure_is_from": "the Materials Project"}], "energy_above_that_mixture_meV_per_atom": -121}, "notes_on_the_results": {"notes": ["Through its 4 P and 4 O, Cm shares faces with 4 Cm, edges with 4 Cm and 4 Mn, and corners with 4 Cm and 8 Mn. Through its 4 P, Mn shares edges with 4 Cm and 4 Mn, and corners with 8 Cm and 4 Mn (Mn–P–Mn 109°).", "The formation energy is relative to antiferromagnetic distorted double hcp Cm, antiferromagnetic δ-Mn (lower in r²SCAN than its usual form), black P (measured enthalpies usually start from red P or else from white P, which lies higher) and O₂ molecules.", "The Mn₂P in the mixture lies 18 meV per atom below a measured form, which is in space group P-62m (COD 1539073).", "The relaxed crystal is itself among the listed phases, one built by analogy with a form of GdMnPO.", "The band gap is indirect, from Γ to A. The least direct gap lies at Γ.", "Without a U, the gap in r²SCAN of a compound with moments on an open d shell can be several times too narrow.", "Its orders lie further apart than couplings of spins could put them, mostly by their fillings of the 5f orbitals, so the order is in doubt."]}, "run_times": {"relaxation_and_ground_state": ["r²SCAN single point, 11 runs (8 atoms, spin-polarised): from 18 s (64 k-points) to 89 s (294 k-points, light settings) on 4 vCPUs (Intel Xeon), summing to 9.1 min.", "r²SCAN single point, 8 runs (16 atoms, spin-polarised, light settings): from 18 s (196 k-points) to 38 s (192 k-points) on 16 vCPUs (Intel Xeon), summing to 3.3 min.", "r²SCAN relaxation, 7 runs (spin-polarised): from 38 s (8 atoms, 294 k-points, 4 steps) to 7.2 min (16 atoms, 160 k-points, 16 steps) on 16 vCPUs (Intel Xeon), summing to 19 min.", "r²SCAN relaxation (8 atoms, 128 k-points, spin-polarised, 11 steps): 5.3 min on 4 vCPUs (Intel Xeon).", "r²SCAN single point with band energies (8 atoms, 294 k-points, bands at 158 k-points, spin-polarised): 45 s on 16 vCPUs (Intel Xeon).", "r²SCAN single point with band energies, 2 runs (8 atoms, spin-polarised): 54 s (100 k-points, bands at 12 k-points) and 83 s (294 k-points, bands at 8 k-points) on 4 vCPUs (Intel Xeon).", "r²SCAN+SOC single point with band energies (8 atoms, 100 k-points, bands at 12 k-points): 81 s on 16 vCPUs (Intel Xeon).", "Together these used 7.7 vCPU-hours."]}}